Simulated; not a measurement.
{"formula": "ThSb2", "space_group": "P4/nmm", "property": "Mössbauer parameters", "of": {"nucleus": "121Sb"}, "method": {"name": "r²SCAN+rVV10", "program": "dft", "known_error": "In our tests its isomer shifts missed 16 measured ones by 0.5 mm/s on average, and its quadrupole couplings missed 83 measured ones of various elements, three of them Sb's, by 10% in the median."}, "notes": ["The parameters are for atoms at rest. Velocities are for the γ ray of 37.13 keV. The coupling is eQVzz, for the ground level's tabulated quadrupole moment Q of −543 mb (Stone, IAEA, INDC(NDS)-0833, 2021). A site's number counts its element's sites in the structure's order.", "The isomer shift is against InSb, from the density at the nucleus by a straight line that is fitted to the measured shifts of 16 sites. In our tests that line put InSb itself at +0.47 mm/s, and not at zero. How well it ranks similar crystals hasn't been tested.", "Spin–orbit coupling is left out, which can move the gradients at and beside Th and Sb. In our tests it moved some heavy elements' by next to nothing, and Bi's in Bi₂Se₃ by over half."], "values": {"sites": {"Sb1": {"isomer_shift_mm_per_s": -1.0, "quadrupole_coupling_mm_per_s": 15.04, "Vzz_1e21_V_per_m2": -34.3, "asymmetry": 0, "Vzz_axis": "along c"}, "Sb2": {"isomer_shift_mm_per_s": 0.76, "quadrupole_coupling_mm_per_s": -4.46, "Vzz_1e21_V_per_m2": 10.2, "asymmetry": 0, "Vzz_axis": "along c (towards a neighbouring Th)"}}, "mean_isomer_shift_mm_per_s": -0.12}, "structure": {"origin_choice": 2, "cell": {"a": 4.388, "c": 9.179}, "sites": [["Th", "2c", 0.25, 0.25, 0.2773], ["Sb", "2a", 0.75, 0.25, 0], ["Sb", "2c", 0.25, 0.25, 0.6331]], "relaxed_in": "r²SCAN+rVV10", "starting_structure": "a measured one from the Crystallography Open Database"}, "ground_state": {"method": "r²SCAN+rVV10", "program": "dft", "energy_above_hull_meV_per_atom": 0, "magnetic_order": "none"}, "notes_on_the_results": {"notes": ["By Löwdin's projections, Sb1's valence shell holds 1.65 s and 3.32 p electrons, of which the p orbital along the axis of Vzz holds 1.31 electrons, and the two across it 1.01 each on average; Sb2's valence shell holds 1.55 s and 3.66 p electrons, of which the p orbital along the axis of Vzz holds 1.18 electrons, and the two across it 1.24 each on average. These counts move charge from anions to cations, so they compare only between sites with like neighbours, and to about 0.03 electron. In our tests such counts followed large changes of a gradient, but not always those of about 10%. In a few test crystals an s electron was worth about −19 mm/s of shift, and a p electron +1."]}, "run_times": {"this_property": ["r²SCAN+rVV10 single point with electric field gradients (6 atoms, 2,250 k-points): 13 s on 16 vCPUs (AMD EPYC).", "r²SCAN+rVV10 single point with electric field gradients (6 atoms, 1,000 k-points): 15 s on 4 vCPUs (AMD EPYC).", "r²SCAN+rVV10 single point (6 atoms, 486 k-points): 16 s on 4 vCPUs (AMD EPYC).", "Together these used 5.5 vCPU-minutes."]}}